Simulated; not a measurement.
{"formula": "Sr3Pt4Ge4", "space_group": "Immm", "property": "optical response and colour of a metal", "method": {"name": "r²SCAN", "program": "dft", "known_error": "In our tests on 21 metals, its reflectance near 633 nm missed the measured one by 4 percentage points in the median, but by 19 to 28 in copper, TiN and AuAl₂, and in an earlier test by 38 in VN."}, "notes": ["The spectrum is that of independent particles, without local fields or spin–orbit coupling. The free electrons' damping isn't calculated, but taken as 0.1 eV. The transitions between bands are smeared by 0.1 eV, and their lifetimes, which would smooth peaks and dips, are left out.", "The lowest plasmon is taken as the first energy at which ε₁ rises through zero with an ε₂ under 2, or under 5 if that zero is sharp. The strongest peak of energy loss can lie far higher. Over 8 eV ε₁ often grazes zero, so the plasmon can be many eV wide, and another zero could have counted. Its energy hasn't been tested against measurement."], "structure": {"cell": {"a": 4.341, "b": 4.462, "c": 24.833}, "sites": [["Sr", "2a", 0, 0, 0], ["Sr", "4j", 0.5, 0, 0.1461], ["Pt", "4i", 0, 0, 0.2471], ["Pt", "4j", 0.5, 0, 0.4011], ["Ge", "4i", 0, 0, 0.4503], ["Ge", "4j", 0.5, 0, 0.301]], "relaxed_in": "r²SCAN", "starting_structure": "a calculated one from the Open Quantum Materials Database"}, "values": {"unscreened_plasma_energy_of_free_electrons_eV": 3.82, "least_unscreened_plasma_energy_over_polarisations_eV": 2.33, "polarisation_of_plasmon_and_onset": "along a", "lowest_plasmon_eV": 13.43, "interband_onset_eV": null, "reflectance_percent": {"450 nm": 47, "550 nm": 52, "633 nm": 52, "650 nm": 53}, "permittivity_at_633_nm": {"ε1": -6.7, "ε2": 10}, "interband_ε2": {"0.5 eV": 57, "0.75 eV": 44, "1 eV": 24, "1.25 eV": 24, "1.5 eV": 21, "2 eV": 9.4, "3 eV": 7.1, "5 eV": 5.7}, "plasmonic_quality_−ε1/ε2_at_633_nm": 0.65, "colour_CIELAB": {"L*": 77, "a*": -3, "b*": 5, "C*": 6}, "sunlight_absorbed_by_an_opaque_piece_percent": 43, "daylight_through_a_10_nm_film_percent": 41, "width_of_hyperbolic_range_eV": 0.48, "absorption_of_a_small_sphere_in_water_um2_per_um3": {"400 to 700 nm": 26, "700 to 1350 nm": 9.3}, "mean_interband_ε2_from_800_to_2500_nm": 32}, "ground_state": {"method": "r²SCAN", "program": "dft", "energy_above_hull_meV_per_atom": 36, "magnetic_order": "none"}, "notes_on_the_results": {"notes": ["A reflectance is a flat surface's at normal incidence, and the colour is that of its mirror reflection in daylight. They and ε are means over polarisations. The film is free-standing, and the sunlight is AM1.5G. The sphere is far smaller than the wavelength, and a value for a range is a mean over photon energy.", "The crystal is so anisotropic that the film is calculated from the whole tensor of ε, and not from its mean. The film's value is the daylight that passes through flat grains which are much wider than the wavelength, averaged over all their orientations, for unpolarised light that falls face on. A single crystal 10 nm thick would pass 30 to 49%, depending on its orientation. A film whose grains are far smaller than its thickness would pass 41%, by Bruggeman's effective medium. We haven't tested either model of the grains against a measured film, and grains of a size between them can give a value outside both.", "The free electrons' plasma energy is 3.82 eV (4.6 along a, 4.1 along b and 2.3 along c). The plasmon is given for light polarised along a, where the crystal conducts best. That polarisation's ε₁ first rises through zero at 3.18 eV, but with an ε₂ of 7.1 that is too damped to count as a plasmon. The lowest zero that is sharp, or has little loss, is the plasmon at 13.43 eV.", "For light polarised along a, the ε₂ of the transitions between bands is already over 1 at 0.3 eV, the lowest energy that is looked at, so no onset is given. A clear window, in which it stays under 1 just above the plasmon, is looked for only where the plasmon lies under 5 eV.", "At 633 nm, by axis, ε is −5.5 + 15i along a, 3.2 + 4.1i along b and −18 + 12i along c. Depending on the polarisation, it reflects 57% along a, 20% along b and 78% along c, a contrast of 58 points.", "Between 0.5 and 5 eV, a small sphere of it in water absorbs with its most prominent peak at 2.87 eV, where its cross-section for each volume is 46 μm² per μm³ and ε is −2.9 + 3.6i for the polarisation that absorbs most. By 5 eV that cross-section has risen further, to 61. The sphere's plasmon needs ε₁ near −3.5 and a small ε₂.", "From 2.02 eV to 2.50 eV the crystal is hyperbolic: ε₁ is negative for one polarisation and positive for another, and in both larger in size than ε₂. The loss matters least at 2.20 eV, where ε is −4.2 + 12i along a, 6.8 + 4.1i along b and −13 + 7.4i along c. Its lower end is set by the positive ε₁, and just beyond it ε is 3.7 + 3.8i along b. Its upper end is set by the positive ε₁, and just beyond it ε is 7.9 + 8.1i along b."]}, "run_times": {"this_property": ["r²SCAN single point with independent-particle optics (11 atoms, 240 k-points, 186 bands, k·p interpolation between the k-points): 3.7 min on 4 vCPUs (AMD EPYC)."]}}